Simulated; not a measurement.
{"formula": "Hf4ZrC4", "space_group": "I4/m", "property": "relaxed structure and formation energy", "method": {"name": "r²SCAN", "program": "dft", "known_error": "On alloys and other crystals with few anions or none in our tests, it missed measured formation enthalpies by 0.05 eV per atom and volumes by 1.5% on average. Its competing phases and elements may have used any of our builds. Put on one zero, their energies agreed within 0.13 meV per atom in nine of ten, but about one magnetic run in fifty ended in another state."}, "notes": ["A learned potential took the relaxation's first steps, and DFT finished it. No distortion of lower symmetry was looked for, except any that an order of spins or orbitals brings, so the crystal may be unstable against one.", "The values with spin–orbit coupling rest on a further run, with no atom moved. All the others leave it out.", "The hull is built from a list of measured and predicted phases of these elements, in the same method. Most of those were relaxed by a learned potential and then loosely by DFT, which in a few left the potential's cell as it was.", "In our tests the cohesive energies of 22 transition metals missed by 0.4 eV per atom on average, and a compound carries its elements' errors in proportion.", "The states at the Fermi level are averaged over about 0.1 eV.", "The formation energy is relative to hcp Hf, ω-Zr (lower in r²SCAN than its usual form) and graphite.", "Our list of phases has no other structure of this formula, so none was compared."], "structure": {"cell": {"a": 7.398, "c": 4.618}, "sites": [["Hf", "8h", 0.1869, 0.3893, 0], ["Zr", "2a", 0, 0, 0], ["C", "8h", 0.0992, 0.7007, 0]], "relaxed_in": "r²SCAN", "before_relaxation": {"source": "a calculated one from the Alexandria database", "space_group": "I4/m", "cell": {"a": 7.413, "c": 4.63}, "sites": [["Hf", "8h", 0.1875, 0.39, 0], ["Zr", "2a", 0, 0, 0], ["C", "8h", 0.0995, 0.7, 0]]}}, "values": {"formation_energy_eV_per_atom": -0.983, "energy_above_hull_meV_per_atom": 28, "cohesive_energy_eV_per_atom": 7.83, "band_gap_eV": 0.0, "states_at_fermi_level_per_eV_per_atom": 0.21, "unenhanced_sommerfeld_coefficient_mJ_per_K2_per_mol_of_atoms": 0.5, "density_g_per_cm3": 11.21, "volume_Å3_per_atom": 14.04, "magnetic_order": "none", "formation_energy_with_spin_orbit_eV_per_atom": -0.984, "band_gap_with_spin_orbit_eV": 0.0, "states_at_fermi_level_with_spin_orbit_per_eV_per_atom": 0.21, "dimensions_of_bonding": 3, "is_polar": false, "nearest_neighbours_Å": {"Hf–C": 2.22, "Zr–C": 2.33}, "neighbours": {"Hf": "5 C at 2.22 to 2.39 Å, 3 Zr (1 at 3.19 and 2 at 3.37 Å) and 9 Hf at 3.21 to 3.47 Å", "Zr": "4 C at 2.33 Å and 12 Hf (4 at 3.19 and 8 at 3.37 Å)", "C": "5 Hf at 2.22 to 2.39 Å and 1 Zr at 2.33 Å"}, "lowest_mixture_of_other_formulas": [{"formula": "Hf6C5", "space_group": "C2/m", "share_of_atoms": 0.815, "formation_energy_eV_per_atom": -1.04, "structure_is_from": "Alexandria"}, {"formula": "Zr3C2", "space_group": "Fddd", "share_of_atoms": 0.185, "formation_energy_eV_per_atom": -0.885, "structure_is_from": "OQMD"}], "energy_above_that_mixture_meV_per_atom": 28}, "notes_on_the_results": {"notes": ["Through its 5 C, Hf shares edges with 7 Hf and 1 Zr, and corners with 6 Hf (Hf–C–Hf 95 to 176°) and 3 Zr. Through its 4 C, Zr shares edges with 4 Hf, and corners with 12 Hf.", "The relaxed crystal is itself among the listed phases, one from Alexandria.", "No lower state came from starting with parallel spins."]}, "run_times": {"relaxation_and_ground_state": ["The learned potential PET-MAD, first guess at the structure, which DFT may not use (9 atoms): 17 s on 4 vCPUs (Intel Xeon).", "r²SCAN single point, 5 runs (9 atoms): from 8 s (81 k-points, spin-polarised) to 22 s (768 k-points) on 4 vCPUs (AMD EPYC), summing to 68 s.", "r²SCAN relaxation (9 atoms, 320 k-points, 5 steps): 8 s on 16 vCPUs (AMD EPYC).", "r²SCAN single point with band energies (9 atoms, 360 k-points, bands at 282 k-points): 11 s on 16 vCPUs (AMD EPYC).", "r²SCAN single point with density of states (9 atoms, 192 k-points, 1,536-point k-mesh for the density of states): 8 s on 16 vCPUs (AMD EPYC).", "r²SCAN+SOC single point with density of states (9 atoms, 192 k-points, 1,536-point k-mesh for the density of states): 27 s on 16 vCPUs (AMD EPYC).", "Together these used 20 vCPU-minutes."]}}